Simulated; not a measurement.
{"material": "amorphous Ta₈₄Hf₁₆ oxide", "nominal_atomic_percent": {"Hf": 4.68, "O": 70.76, "Ta": 24.56}, "how_its_cells_were_made": "The learned potential PET-MAD-S 1.6 cooled 6 melts of about 98 atoms (starting temperature 4300 to 4500 K) at 95 to 99 K/ps, with its pressure corrected to DFT's, to 45% of their starting temperature, and then to 300 K in a few ps. VASP, in r²SCAN+rVV10 without spin, then relaxed each glass's atoms and volume at 0 K. Springs kept the hot anions from pairing. So fast a quench leaves more disorder than a real glass has, and the composition may really crystallise or unmix.", "cell": "Number 2 of 6. One cell's values scatter about the glass's.", "atoms_in_the_cell": {"Hf": 4, "O": 68, "Ta": 24}, "structure": {"method": "A learned potential's quench, last relaxed in r²SCAN+rVV10 by our DFT code.", "cubic_cell_side_angstrom": 10.882, "positions_angstrom": {"Hf": [[10.68, 9.22, 5.15], [8.6, 5.46, 1.69], [7.24, 2.66, 1.36], [6.93, 5.56, 9.61]], "O": [[10.22, 6.64, 0.62], [3.49, 6.73, 5.85], [8.51, 1.35, 9.09], [6.67, 8.79, 2.07], [1.73, 9.63, 4.61], [7.13, 7.87, 6.03], [9.49, 4.01, 4.49], [5.98, 2.86, 7.9], [8.08, 4.14, 8.68], [0.32, 0.73, 0.76], [8.77, 5.45, 6.32], [7.39, 4.41, 0.26], [1.03, 7.01, 7.36], [2.84, 5.35, 8.19], [0.54, 1.7, 5.74], [5.1, 4.66, 9.57], [8.39, 6.82, 8.74], [4.06, 8.89, 2.68], [8.4, 6.58, 3.38], [10.64, 1.8, 3.22], [2.33, 7.61, 9.66], [6.91, 10.29, 4.15], [4.96, 9.07, 6.1], [8.94, 10.11, 6.14], [0.6, 9.7, 6.96], [10.48, 7.92, 9.05], [7.19, 4.35, 2.75], [8.14, 1.56, 4.34], [7.99, 0.71, 1.59], [5.6, 5.91, 4.75], [10.55, 4.74, 8.17], [4.04, 2.96, 0.45], [1.05, 10.1, 9.73], [5.84, 2.28, 2.77], [9.87, 7.52, 5.94], [1.5, 3.37, 1.62], [6.23, 3.22, 5.2], [3.21, 0.78, 6.58], [3.5, 9.85, 0.27], [4.98, 7.15, 8.24], [3.16, 9.44, 8.05], [6.06, 10.15, 0.0], [7.7, 6.86, 0.24], [6.35, 5.46, 7.2], [4.41, 0.59, 4.2], [10.46, 5.33, 2.7], [5.02, 0.69, 8.91], [2.86, 5.3, 0.05], [9.12, 3.31, 1.73], [4.95, 7.31, 10.87], [2.37, 0.28, 2.26], [4.9, 5.27, 1.95], [10.27, 3.09, 10.47], [2.21, 5.95, 2.39], [6.03, 0.64, 6.21], [0.08, 7.59, 3.75], [3.72, 3.72, 3.49], [8.3, 9.61, 9.75], [0.65, 5.5, 5.29], [9.58, 9.97, 3.65], [6.38, 1.91, 10.5], [3.12, 2.5, 8.65], [6.55, 9.95, 7.95], [0.46, 2.07, 8.25], [1.17, 8.63, 1.42], [2.41, 3.71, 6.25], [8.86, 2.68, 6.73], [9.26, 9.02, 1.16]], "Ta": [[1.93, 2.13, 7.05], [4.74, 2.72, 9.56], [4.5, 10.52, 7.36], [9.74, 5.98, 4.59], [6.22, 1.33, 4.4], [9.93, 6.4, 7.63], [7.01, 0.18, 9.52], [9.7, 2.87, 8.75], [10.82, 2.43, 1.43], [0.65, 6.85, 2.11], [7.19, 3.78, 6.88], [2.13, 5.65, 6.46], [5.48, 4.48, 3.58], [9.08, 8.03, 10.4], [1.69, 10.21, 0.64], [7.18, 9.74, 6.04], [8.19, 9.94, 2.41], [5.4, 7.03, 6.39], [1.34, 8.81, 8.39], [9.81, 2.27, 4.86], [3.64, 6.33, 9.6], [5.08, 8.87, 0.98], [3.22, 4.29, 1.66], [3.16, 10.23, 3.62]]}}, "density": {"method": "The volume that VASP's r²SCAN+rVV10 gave after the learned potential's quench.", "known_error": "It was 4% from the measured density (root mean square) in 45 oxide glasses and dense films.", "g_per_cm3": 7.92}, "thermal_conductivity": {"method": "Calculated by the harmonic theory of Allen and Feldman, in r²SCAN+rVV10 without spin, by our plane-wave PAW DFT code. That relaxed the cell's atoms again at its volume, to 0.003 eV/Å, and found its force constants by perturbation theory, at 500 eV and Γ. They were interpolated to 4×4×4 wavevectors, with the long-ranged forces of the Born charges. A mode's diffusivity sums its couplings to the others by the heat flux, and we gave that sum's delta function a Gaussian's standard deviation of 1.1 meV, which is four spacings of the lower half of the modes. The modes have Bose–Einstein statistics, and the structure is frozen at every temperature. Anharmonicity, the long free paths of sound waves, any electrons' heat and a film's interfaces are left out.", "known_error": "It usually reads low, and it failed its check on films. For about 55 bulk oxide glasses at room temperature, it gave a median 0.8 of the measured value, and 0.65 to 1.1 for eight in ten. About a quarter of those were measured as diffusivities, which we multiplied by our own heat capacities. For 19 oxide and nitride films the median was 0.8 too, but that range was 0.5 to 1.6, and it predicted the changes between one laboratory's films no better than assuming none. In–Zn and In–Ga–Zn oxides read 0.45 to 0.75, and no oxide of Hf or Zr could be checked. Other temperatures are nearly unchecked, and the cold values can be much lower still, as Si₃N₄'s was at 100 K.", "at_300_k_w_per_m_k": 0.721, "along_x_y_and_z_at_300_k_w_per_m_k": [0.729, 0.659, 0.774], "by_temperature_w_per_m_k": {"100 K": 0.38, "150 K": 0.511, "200 K": 0.603, "250 K": 0.671, "300 K": 0.721, "400 K": 0.787, "500 K": 0.826, "600 K": 0.85}}, "dielectric_response": {"method": "Perturbation theory in r²SCAN+rVV10 by our DFT code, on a shifted 2×2×2 mesh, with the ions' part from the harmonic modes at Γ. One soft mode can dominate that part in a cell.", "known_error": "These weren't themselves checked against measurements. In 356 oxide cells both constants were a median 2% above those of a method in VASP, whose static constant erred by about 25% against measured oxides. That one was 1.6 to 1.8 times too high for five of nine films with much La or Zr, and only 0.4 to 0.6 of the four highest measured constants, those of Nb₂O₅, SrTa₂O₆, LaLuO₃ and a bismuth borate.", "electronic_dielectric_constant": 4.44, "static_dielectric_constant": 20.5, "mean_born_charges_e": {"Hf": 5.38, "O": -2.54, "Ta": 6.3}}, "run_times": ["r²SCAN+rVV10 relaxation, perturbation theory with a field and Allen–Feldman sums in our DFT code (96 atoms): 504 s on 16 vCPUs (AMD EPYC)."]}